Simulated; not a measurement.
{"formula": "Hg2SO4", "space_group": "P2/c", "property": "relaxed structure and ground state", "method": {"name": "optB86b-vdW", "program": "VASP 6.6.1", "in_general": "The crystal is relaxed with density functional theory in VASP, a plane-wave PAW code, using optB86b-vdW, a nonlocal van der Waals functional, with spin. DFT starts from a learned potential's guess (PET-MAD or PET-OMat) where that lies near the starting structure, and from the starting structure too where the guess goes far. A few collinear magnetic orders are tried wherever a moment survives, and the relaxation keeps the starting symmetry unless such an order lowers it. All this is at 0 K, for perfectly ordered crystals, without zero-point energy, spin–orbit coupling or a Hubbard U. VASP gives the energies, forces and stresses, and our own optimiser moves the atoms and the cell, with the stress corrected for the finite cutoff."}, "structure": {"cell": {"a": 6.303, "b": 4.456, "c": 8.498, "beta": 92.49}, "sites": [["Hg", "4g", 0.3104, 0.0701, 0.0307], ["S", "2e", 0, 0.4398, 0.25], ["O", "4g", 0.003, 0.2356, 0.1053], ["O", "4g", 0.1986, 0.3855, 0.761]], "relaxed_in": "optB86b-vdW", "starting_structure": "a measured one from the Crystallography Open Database", "before_relaxation": {"space_group": "P2/c", "cell": {"a": 6.277, "b": 4.429, "c": 8.36, "beta": 91.7}, "sites": [["Hg", "4g", 0.3068, 0.0529, 0.0203], ["S", "2e", 0, 0.4326, 0.25], ["O", "4g", 0.0038, 0.228, 0.1058], ["O", "4g", 0.1943, 0.3901, 0.7586]]}}, "values": {"volume_Å3_per_atom": 17.03, "density_g_per_cm3": 6.93, "formation_energy_eV_per_atom": -0.992, "band_gap_eV": 2.06, "least_direct_gap_eV": 2.72, "magnetic_order": "none"}, "measured": ["Measured at 295 K: a = 6.277 Å, b = 4.429 Å, c = 8.360 Å and β = 91.70° (Weil, Acta Crystallographica E, 2014; COD 2239823). The relaxed volume is 2.6% larger. In the measured cell, the relaxed fractional coordinates put every atom within 0.12 Å of its measured place."], "notes_on_the_results": {"notes": ["Relaxed Hg₂SO₄: space group P2/c, 14 atoms in the primitive cell, 17.03 Å³ per atom, 6.93 g/cm³", "Neighbours: Hg has 3 O (1 at 2.19, 1 at 2.63 and 1 at 2.75 Å) and 1 Hg at 2.55 Å [HgO₃, with angles of 69, 75 and 83°; 1 more O at 2.93 Å]. S has 4 O (2 at 1.47 and 2 at 1.53 Å). O1 has 1 S at 1.53 Å and 2 Hg at 2.19 and 2.63 Å. O2 has 1 S at 1.47 Å and 1 Hg at 2.75 Å (S–O–Hg 121°).", "The strongest bonds, judged by their lengths, form chains, and the shortest contact between those is Hg–O at 2.63 Å.", "Formation energy: −0.992 eV per atom, from β-Hg (space group I4/mmm; optB86b-vdW puts this form 20 meV per atom lower than α-Hg), orthorhombic S₈ (space group Fddd) and O₂ molecules.", "Magnetism: no moments survive from a start with parallel spins.", "Band gap (optB86b-vdW): 2.06 eV, indirect, from the zone-boundary point k = (0.5, 0.5, 0) to the zone-boundary point k = (0.5, 0, 0). The least direct gap is 2.72 eV, at a point near k = (0.5, 0.06, 0). Here k is in the reciprocal axes of the conventional cell."]}, "run_times": {"this_calculation": ["VASP, optB86b-vdW single point (14 atoms, 24 k-points, spin-polarised, light settings): 57 s on 16 vCPUs (Intel Xeon).", "The learned potential PET-OMat, finite-difference Hessian to precondition DFT's relaxation, 2 runs (14 atoms): 10 to 11 s each on 4 vCPUs (AMD EPYC).", "VASP, optB86b-vdW relaxation, 2 runs (14 atoms): 3.2 min (24 k-points, 5 steps) and 6.5 min (90 k-points, 3 steps) on 16 vCPUs.", "VASP, optB86b-vdW single point with band energies (14 atoms, 48 k-points, bands at 122 k-points): 4.2 min on 16 vCPUs (AMD EPYC).", "Together these used 4.0 vCPU-hours."]}}